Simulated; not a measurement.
{"formula": "BaAu12Al6", "space_group": "R-3m", "property": "relaxed structure and formation energy", "method": {"name": "r²SCAN", "program": "our DFT code", "known_error": "On alloys and other crystals with few anions or none in our tests, it missed measured formation enthalpies by 0.05 eV per atom and volumes by 1.5% on average. Its competing phases and elements may have used any of our builds. Put on one zero, their energies agreed within 0.13 meV per atom in nine of ten, but about one magnetic run in fifty ended in another state."}, "notes": ["A learned potential took the relaxation's first steps, and DFT finished it. No distortion of lower symmetry was looked for, except any that an order of spins or orbitals brings, so the crystal may be unstable against one.", "The values with spin–orbit coupling rest on a further run, with no atom moved. All the others leave it out. In our tests on six compounds, our DFT code and VASP differed by 0.01 eV per atom on average in the coupling's effect on the formation energy.", "The hull is built from a list of measured and predicted phases of these elements, in the same method. Most of those were relaxed by a learned potential and then loosely by DFT, which in a few left the potential's cell as it was.", "In our tests the cohesive energies of 22 transition metals missed by 0.4 eV per atom on average, and a compound carries its elements' errors in proportion.", "The states at the Fermi level are averaged over about 0.1 eV.", "A label such as Au1 counts that element's sites, in the structure's order.", "The formation energy is relative to bcc Ba, fcc Au and fcc Al.", "Our list of phases has no other structure of this formula, so none was compared."], "values": {"formation_energy_eV_per_atom": -0.386, "energy_above_hull_meV_per_atom": 79, "cohesive_energy_eV_per_atom": 3.79, "band_gap_eV": 0.0, "states_at_fermi_level_per_eV_per_atom": 0.27, "unenhanced_sommerfeld_coefficient_mJ_per_K2_per_mol_of_atoms": 0.63, "density_g_per_cm3": 12.26, "volume_Å3_per_atom": 18.99, "magnetic_order": "none", "formation_energy_with_spin_orbit_eV_per_atom": -0.397, "band_gap_with_spin_orbit_eV": 0.0, "states_at_fermi_level_with_spin_orbit_per_eV_per_atom": 0.28, "dimensions_of_bonding": 3, "is_polar": false, "nearest_neighbours_Å": {"Au–Al": 2.61, "Ba–Au": 3.3}, "neighbours": {"Ba": "18 Au (6 at 3.30 and 12 at 3.97 Å)", "Au1": "4 Al (2 at 2.61 and 2 at 2.69 Å), 5 Au (1 at 2.80, 2 at 2.83 and 2 at 3.15 Å) and 2 Ba at 3.97 Å [2 more Au at 3.53 Å]", "Au2": "4 Al (2 at 2.63, 1 at 2.70 and 1 at 3.03 Å), 5 Au (2 at 2.83, 2 at 3.07 and 1 at 3.29 Å) and 1 Ba at 3.30 Å", "Al": "8 Au (7 at 2.61 to 2.70 and 1 at 3.03 Å)"}, "shortest_distances_of_other_pairs_Å": {"Al–Al": 3.22}, "lowest_mixture_of_other_formulas": [{"formula": "Au7Al4", "space_group": "P2_1/m", "share_of_atoms": 0.579, "formation_energy_eV_per_atom": -0.349, "structure_is_from": "our own calculations"}, {"formula": "BaAu5Al2", "space_group": "Pnma", "share_of_atoms": 0.421, "formation_energy_eV_per_atom": -0.625, "structure_is_by_analogy": true}], "energy_above_that_mixture_meV_per_atom": 79}, "structure": {"cell": {"a": 11.791, "c": 8.988}, "sites": [["Ba", "3a", 0, 0, 0], ["Au", "18g", 0.3812, 0, 0.5], ["Au", "18h", 0.0868, 0.9132, 0.3099], ["Al", "18h", 0.1379, 0.8621, 0.587]], "relaxed_in": "r²SCAN", "before_relaxation": {"source": "a calculated one from the Alexandria database", "space_group": "R-3m", "cell": {"a": 11.932, "c": 9.043}, "sites": [["Ba", "3a", 0, 0, 0], ["Au", "18g", 0.3812, 0, 0.5], ["Au", "18h", 0.0866, 0.9134, 0.3128], ["Al", "18h", 0.1386, 0.8614, 0.5867]]}}, "notes_on_the_results": {"notes": ["No lower state came from starting with parallel spins."]}, "run_times": {"relaxation_and_ground_state": ["The learned potential PET-MAD, first guess at the structure, which DFT may not use (19 atoms): 10 s on 4 vCPUs (AMD EPYC).", "Our DFT code, r²SCAN single point, 2 runs (19 atoms): 17 s (100 k-points, light settings) and 22 s (3×3×3 k-mesh, spin-polarised) on 4 vCPUs (Intel Xeon).", "Our DFT code, r²SCAN single point, 3 runs (19 atoms): from 13 s (100 k-points, spin-polarised, light settings) to 34 s (7×7×7 k-mesh) on 16 vCPUs (Intel Xeon), summing to 63 s.", "Our DFT code, r²SCAN relaxation (19 atoms, 100 k-points, 6 steps): 12 s on 16 vCPUs (AMD EPYC).", "Our DFT code, r²SCAN single point with band energies (19 atoms, 175 k-points, bands at 103 k-points): 31 s on 16 vCPUs (Intel Xeon).", "Our DFT code, r²SCAN single point with density of states (19 atoms, 4×4×4 k-mesh, 8×8×8 k-mesh for the density of states): 33 s on 16 vCPUs (Intel Xeon).", "Our DFT code, r²SCAN+SOC single point with density of states (19 atoms, 4×4×4 k-mesh, 8×8×8 k-mesh for the density of states): 81 s on 16 vCPUs (Intel Xeon).", "Together these used 62 vCPU-minutes."]}}